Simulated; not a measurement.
{"formula": "Bi3Te2S", "space_group": "P-3m1", "property": "plasma frequency and Fermi velocity", "method": {"name": "r²SCAN+rVV10", "program": "The DFT code and BoltzTraP2 26.3.1", "known_error": "In our tests on 28 metals, its plasma frequencies missed the measured ones by 13% in the median and were mostly too high, most of all in the magnets Fe and FeSn, at 1.7 and 2.6 times the measured."}, "notes": ["BoltzTraP2 interpolated the bands from 1117 irreducible k-points. The sums over the Fermi surface are at 300 K, without spin–orbit coupling. The plasma frequency is Drude's, unscreened. All electrons are taken to have one mean free path λ, which isn't calculated. Correlations that make electrons heavier are left out.", "The remaining notes are on the crystal's structure and ground state.", "The ground state's two gaps alone don't show whether spin–orbit coupling has inverted the bands."], "caution": "Some of these results are doubtful; see the notes after them.", "values": {"plasma_frequency_eV": 0.31, "rms_fermi_velocity_1e5_m_per_s": 2.74, "resistivity_times_mean_free_path_1e-16_ohm_m2": null, "lowest_plasma_frequency_eV": 0.08, "highest_plasma_frequency_eV": 0.37, "resistivity_times_mean_free_path_along_best_axis_1e-16_ohm_m2": null, "resistivity_times_mean_free_path_along_worst_axis_1e-16_ohm_m2": null}, "structure": {"cell": {"a": 4.318, "c": 24.027}, "sites": [["Bi", "2c", 0, 0, 0.1036], ["Bi", "2d", "1/3", "2/3", 0.2763], ["Bi", "2d", "1/3", "2/3", 0.5354], ["Te", "2c", 0, 0, 0.3502], ["Te", "2d", "1/3", "2/3", 0.8094], ["S", "2d", "1/3", "2/3", 0.0527]], "relaxed_in": "r²SCAN+rVV10", "starting_structure": "a calculated one from the Materials Project"}, "ground_state": {"method": "r²SCAN+rVV10", "program": "dft", "energy_above_hull_meV_per_atom": 53, "magnetic_order": "none"}, "notes_on_the_results": {"notes": ["The plasma frequency is 0.37 eV in the ab plane and 0.08 along c, with a root mean square of 0.31.", "The resistivity times λ is 1100 × 10⁻¹⁶ Ω m² in the ab plane and 18000 along c, with a harmonic mean of 1600. A product of over 999 isn't given as a value, since it is only rough, and the k-mesh's noise can make it far too low.", "These figures aren't quite converged: between the two densest k-meshes that were used, the lowest, the middle and the highest plasma frequency differ by 0.00, 0.02 and 0.02 eV, and their root mean square by 5%.", "A plasma frequency under 0.2 eV may be mostly the k-mesh's noise.", "A check of the slopes at some points suggests that the interpolation makes the plasma frequency about 5% too low.", "In this method it has few carriers, whose number rests on a slight overlap of the bands, so these figures are only rough.", "The remaining notes are on the crystal's structure and ground state.", "Another structure of this formula, one built by analogy with a form of Bi₃Te₂Se, in space group P-3m1 too but with its atoms arranged differently, lies 48 meV per atom below the crystal.", "The ground state's bands, in r²SCAN+rVV10, touch or overlap only slightly, and that functional can close a real gap."]}, "run_times": {"this_property": ["r²SCAN+rVV10 single point with band energies, 9 runs (12 atoms, 98 k-points): from 7 s (bands at 32 k-points) to 10 min (bands at 1,117 k-points) on 16 vCPUs, summing to 16 min.", "BoltzTraP2, band interpolation and Boltzmann transport, 5 runs (12 atoms): from 3 s (4 bands, 32 irreducible k-points) to 8 s (5 bands, 1,117 irreducible k-points) on 4 vCPUs (AMD EPYC), summing to 21 s.", "Together these used 4.3 vCPU-hours."]}}